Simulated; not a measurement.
{"material": "amorphous Si₈₆Al₁₄ oxynitride with 59% N", "family": "silicate glasses and oxynitrides", "design": {"base": "Si", "second": "Al", "second_percent": 14, "third": null, "third_percent": 0, "fourth": null, "fourth_percent": 0, "nitrogen": 59}, "nominal_atomic_percent": {"Al": 5.62, "N": 35.31, "O": 24.54, "Si": 34.53}, "method": "One cell of this glass, which learned potentials quenched from the melt and DFT then relaxed. One cell's values scatter about the glass's. Springs kept the hot anions from pairing. So fast a quench leaves more disorder than a real glass has, and the composition may really crystallise or unmix. VASP then calculated the cells in r²SCAN+rVV10 at one k-point, without spin. A cell counts as relaxed if no force is over 0.15 eV/Å. A learned potential proposes how the ions follow a strain or a field, and directions in which it slides are pinned. That can leave one cell's modulus a fifth too high. The moduli are Voigt's averages, an upper bound. Neighbours are counted within 1.32 times the cation's usual distance to its three nearest anions, and their means are over the cations. The mean bond length averages each kind of bond's median. The formation energy is from the elements' crystals and molecules, whose runs had their own cutoff and k-meshes, with no correction. The electrons' responses are plain r²SCAN's. The spectrum is of independent electrons on a finer mesh, with the empty bands raised by HSE06's shift. Tauc's line is fitted where α is 30,000 to 200,000 per cm, and no gap is given where it ends well below the cells' lowest transitions. The index is at 633 nm, from ε∞ in a finite field, with that spectrum's dispersion.", "check_against_measurements": {"summary": "Against measurements on dense films and bulk glasses of oxides and oxynitrides, this method's mean error, and its root-mean-square error in a change, were: density 1% low and 5% (45 cases); Young's modulus 18% low and 21% (29 cases); index 1% high and 3% (34 cases); dielectric constant κ 3% low and 37% (76 cases); Tauc gap 13% low and 23% (31 cases, and 1 with no value). Over amorphous materials of all sorts, they were 1% high and 2% for 50 bond lengths, and 1% high and 13% for 53 coordination numbers. No formation energy or thermal conductivity was compared.", "properties": {"density": {"bar": "met", "least_change_taken_as_resolved": "12%"}, "Young's modulus": {"bar": "missed, with an error in a change of 21% (23% among films), against a bar of 11% and 64% for predicting no change", "least_change_taken_as_resolved": "26%"}, "refractive index": {"bar": "missed, with an error in a change of 4.1% among films, against a bar of 3.5% and 19% for predicting no change", "least_change_taken_as_resolved": "7%"}, "dielectric constant κ": {"bar": "missed, with an error in a change of 37% (45% among films), against a bar of 15% and 90% for predicting no change", "least_change_taken_as_resolved": "45%"}, "Tauc gap": {"bar": "missed, with an error in a change of 23%, against a bar of 9% and 39% for predicting no change", "least_change_taken_as_resolved": "26%"}, "mean bond length": {"bar": "missed, with an error in a change of 2.7% among films, against a bar of 2% and 22% for predicting no change", "least_change_taken_as_resolved": "4%"}, "mean coordination number": {"bar": "missed, with an error in a change of 13% (15% among films), against a bar of 10% and 69% for predicting no change", "least_change_taken_as_resolved": "17%"}}}, "atoms_in_the_cell": {"Al": 6, "N": 36, "O": 25, "Si": 35}, "density_g_per_cm3": 2.897, "youngs_modulus_gpa": 174.286, "mean_coordination": 3.976, "mean_bond_length_angstrom": 1.727, "formation_energy_ev_per_atom": -1.775, "bulk_modulus_gpa": 116.281, "shear_modulus_gpa": 69.704, "failures": [], "structure_from_the_learned_potential": {"cubic_cell_side_angstrom": 10.574, "positions_angstrom": {"Al": [[2.529, 2.35, 0.523], [8.74, 7.062, 9.287], [4.272, 4.971, 10.232], [7.091, 1.522, 4.652], [1.14, 1.854, 7.465], [3.628, 6.002, 4.157]], "N": [[6.713, 2.003, 10.376], [8.436, 2.007, 3.505], [3.018, 2.177, 7.411], [4.251, 2.252, 1.079], [8.999, 1.6, 1.14], [0.653, 3.711, 4.219], [5.058, 3.436, 3.411], [6.036, 8.16, 1.117], [6.896, 6.528, 9.32], [6.666, 5.515, 6.5], [0.64, 1.16, 5.769], [0.751, 0.336, 8.525], [2.631, 7.414, 4.702], [5.559, 1.266, 8.123], [4.261, 10.082, 6.226], [4.743, 8.956, 3.578], [8.288, 9.721, 2.604], [1.751, 8.575, 9.971], [9.563, 8.741, 9.277], [7.769, 7.631, 4.578], [2.312, 3.619, 1.905], [5.511, 6.24, 3.649], [2.877, 7.717, 7.512], [0.461, 3.591, 8.066], [0.984, 5.92, 6.432], [5.425, 8.854, 8.654], [7.621, 4.96, 4.161], [6.858, 10.277, 4.957], [3.4, 10.306, 8.578], [5.259, 4.053, 8.753], [4.103, 6.754, 9.875], [9.285, 4.29, 6.209], [7.711, 3.751, 8.377], [1.916, 0.636, 0.437], [9.899, 4.157, 1.746], [0.396, 0.976, 2.922]], "O": [[9.41, 5.699, 8.486], [7.061, 2.802, 5.793], [3.378, 4.499, 4.969], [4.938, 10.556, 0.098], [9.634, 9.785, 4.564], [8.79, 0.938, 8.981], [8.715, 6.588, 2.242], [10.04, 6.871, 0.22], [3.003, 3.618, 9.81], [5.525, 7.934, 5.887], [2.168, 9.577, 2.795], [0.916, 5.904, 2.238], [9.314, 10.097, 6.952], [0.093, 9.404, 1.236], [4.749, 4.898, 1.338], [3.535, 7.203, 2.36], [7.586, 10.058, 0.077], [7.199, 3.95, 1.866], [4.808, 1.975, 5.548], [6.206, 0.481, 2.081], [10.064, 6.14, 4.392], [1.519, 6.049, 9.185], [2.991, 4.821, 7.592], [2.694, 2.02, 4.165], [0.901, 8.852, 6.083]], "Si": [[6.641, 5.181, 8.225], [0.127, 8.423, 10.502], [9.221, 0.719, 2.636], [5.385, 9.426, 5.111], [7.676, 4.263, 5.728], [8.113, 1.028, 10.43], [4.037, 3.575, 2.02], [4.279, 1.136, 6.886], [3.604, 3.507, 8.247], [5.525, 1.296, 0.847], [3.916, 2.997, 4.64], [1.033, 1.942, 4.298], [10.003, 5.875, 1.545], [6.432, 6.736, 5.264], [1.979, 10.281, 9.529], [5.032, 10.472, 9.097], [3.979, 8.996, 7.56], [3.07, 8.455, 3.441], [0.039, 4.932, 5.341], [6.285, 4.621, 3.082], [5.157, 7.639, 2.507], [2.594, 7.281, 9.187], [8.107, 9.306, 4.261], [9.749, 10.259, 8.493], [5.617, 7.606, 9.866], [6.407, 2.646, 8.83], [10.524, 10.157, 5.871], [1.766, 7.473, 6.17], [1.216, 10.486, 1.823], [1.386, 5.062, 7.874], [6.964, 9.653, 1.517], [9.383, 4.182, 7.917], [0.9, 4.248, 2.573], [8.583, 3.042, 2.072], [8.592, 6.352, 3.829]]}}, "structure_relaxed_by_dft": {"cubic_cell_side_angstrom": 10.551, "positions_angstrom": {"Al": [[2.52, 2.36, 0.517], [8.725, 7.048, 9.273], [4.276, 4.949, 10.229], [7.099, 1.514, 4.685], [1.126, 1.863, 7.448], [3.609, 5.986, 4.131]], "N": [[6.694, 1.999, 10.362], [8.412, 1.996, 3.503], [3.003, 2.178, 7.397], [4.239, 2.246, 1.078], [8.985, 1.592, 1.139], [0.658, 3.711, 4.209], [5.061, 3.409, 3.417], [6.022, 8.13, 1.111], [6.891, 6.504, 9.313], [6.648, 5.504, 6.489], [0.62, 1.172, 5.754], [0.746, 0.327, 8.487], [2.612, 7.397, 4.69], [5.549, 1.258, 8.112], [4.244, 10.054, 6.196], [4.736, 8.929, 3.558], [8.269, 9.688, 2.594], [1.756, 8.564, 9.946], [9.542, 8.726, 9.254], [7.752, 7.618, 4.57], [2.315, 3.62, 1.904], [5.497, 6.221, 3.648], [2.876, 7.691, 7.501], [0.454, 3.582, 8.06], [0.97, 5.916, 6.427], [5.416, 8.821, 8.635], [7.6, 4.953, 4.142], [6.851, 10.255, 4.958], [3.404, 10.299, 8.532], [5.248, 4.041, 8.731], [4.098, 6.723, 9.857], [9.266, 4.281, 6.195], [7.699, 3.741, 8.369], [1.912, 0.651, 0.417], [9.879, 4.149, 1.745], [0.405, 0.986, 2.909]], "O": [[9.393, 5.696, 8.46], [7.04, 2.804, 5.806], [3.38, 4.489, 4.963], [4.909, 10.526, 0.1], [9.621, 9.785, 4.537], [8.769, 0.95, 8.952], [8.687, 6.577, 2.227], [10.018, 6.862, 0.214], [2.995, 3.618, 9.795], [5.513, 7.921, 5.876], [2.174, 9.568, 2.779], [0.917, 5.908, 2.222], [9.275, 10.072, 6.926], [0.096, 9.398, 1.23], [4.774, 4.884, 1.362], [3.518, 7.169, 2.362], [7.563, 10.039, 0.065], [7.191, 3.948, 1.849], [4.797, 1.958, 5.556], [6.185, 0.466, 2.079], [10.045, 6.137, 4.377], [1.504, 6.039, 9.182], [2.976, 4.824, 7.58], [2.695, 2.004, 4.159], [0.892, 8.836, 6.085]], "Si": [[6.63, 5.169, 8.213], [0.131, 8.413, 10.476], [9.204, 0.704, 2.639], [5.375, 9.411, 5.087], [7.659, 4.26, 5.711], [8.098, 1.032, 10.406], [4.036, 3.556, 2.035], [4.253, 1.113, 6.891], [3.589, 3.508, 8.226], [5.509, 1.286, 0.85], [3.916, 2.979, 4.644], [1.033, 1.942, 4.282], [9.978, 5.864, 1.537], [6.417, 6.719, 5.254], [1.983, 10.27, 9.491], [5.034, 10.438, 9.079], [3.987, 8.961, 7.523], [3.058, 8.438, 3.434], [0.041, 4.926, 5.329], [6.263, 4.612, 3.057], [5.146, 7.605, 2.497], [2.596, 7.257, 9.177], [8.095, 9.286, 4.251], [9.717, 10.239, 8.466], [5.608, 7.579, 9.846], [6.399, 2.631, 8.814], [10.501, 10.144, 5.857], [1.763, 7.458, 6.163], [1.223, 10.482, 1.809], [1.369, 5.059, 7.868], [6.95, 9.621, 1.508], [9.361, 4.175, 7.902], [0.905, 4.249, 2.565], [8.565, 3.027, 2.074], [8.571, 6.341, 3.817]]}}, "run_times": ["melt and quench on the learned potential PET-MAD-S 1.6 (with VASP's single points, to correct its pressure), 6 runs (100 to 102 atoms): 3,700 to 8,572 s each on 4 vCPUs (AMD EPYC, Intel Xeon).", "r²SCAN+rVV10 relaxation in VASP, 6 runs (100 to 102 atoms): 276 to 392 s each on 16 vCPUs (AMD EPYC).", "r²SCAN response to a field in VASP, 4 runs (100 to 102 atoms): 957 to 1,283 s each on 16 vCPUs (AMD EPYC).", "r²SCAN+rVV10 force constants in VASP, 4 runs (100 to 102 atoms): 597 to 851 s each on 16 vCPUs (AMD EPYC).", "r²SCAN+rVV10 elastic constants in VASP, 6 runs (100 to 102 atoms): 480 to 1,012 s each on 16 vCPUs (AMD EPYC).", "HSE06 levels in VASP, 4 runs (100 to 102 atoms): 133 to 184 s each on 16 vCPUs (AMD EPYC).", "r²SCAN optical spectrum in VASP, 4 runs (100 to 102 atoms): 388 to 647 s each on 16 vCPUs (AMD EPYC)."]}